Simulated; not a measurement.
{"formula": "SrLaAgSi3", "space_group": "Fmmm", "property": "orbital make-up of the electronic states", "method": {"name": "r²SCAN, with Löwdin's projections of the states", "program": "our DFT code", "known_error": "In our tests on 61 crystals, our DFT code and VASP agreed within 0.05 eV on a centre and 1 point on a share nine times in ten, but another choice of orbitals often changes a share by 10 to 60% of itself, and typically moves a centre by 0.1 eV, or by 0.3 for an early metal's d and 0.7 for a metal's p."}, "notes": ["Our DFT code projects the states on free atoms' orbitals, made orthogonal by Löwdin's method, and our own script averages over energy, so counts and shares are approximate.", "A shell's centre is the mean energy of the middle 80% of its filled states, over all its element's atoms, and its marks are the means around their 10% and 90% points. Its count includes its share of the bonds, so a formally empty shell has one too.", "Energies are from the Fermi level, and states are counted down to −12 eV, or −17 for La 5d and Si 3p. A shell may have gaps between its marks, so its centre is a mean and needn't be a level. Weight in a distant band can pull a mark far out, and the centre too.", "Densities of states are of both spins, and are converged to about 5%, except beside narrow peaks and in dips. Those at the Fermi level are averaged over about 0.1 eV, so beside a steep edge they take in its tail.", "The rest of the states lies in shells that aren't named, such as most elements' outer s, or in no orbital, as between the atoms. Most metals' empty p shells aren't projected on, so their neighbours' counts and shares take in part of that weight.", "The empty d shell of Sr is projected on for the shares, and not for the counts.", "The d shells of Sr and La are wide enough to take in part of the neighbours' states, so their weight in the filled states and at the Fermi level can be too high.", "The f shell of La is empty in the free atom, so its count is mixed in from other states, and its weight in the filled states and at the Fermi level depends much on the projection."], "values": {"filled_shells": {"La 5d": {"electrons_per_atom": 2.3, "centre_eV": -2.41, "lower_mark_eV": -7.8, "upper_mark_eV": -0.3}, "La 4f": {"electrons_per_atom": 0.2, "centre_eV": -2.01, "lower_mark_eV": -6.0, "upper_mark_eV": -0.2}, "Ag 4d": {"electrons_per_atom": 9.8, "centre_eV": -5.83, "lower_mark_eV": -6.6, "upper_mark_eV": -4.9}, "Si 3p": {"electrons_per_atom": 3.2, "centre_eV": -3.18, "lower_mark_eV": -7.1, "upper_mark_eV": -1.1}}, "states_at_the_fermi_level_per_eV_per_atom": 0.46, "mean_states_per_eV_per_atom_in_ranges_from_the_fermi_level": {"−1.5 to 0 eV": 0.35, "−0.3 to 0 eV": 0.39, "0 to 0.3 eV": 0.43, "0 to 1.5 eV": 0.49}, "shares_at_the_fermi_level_percent": {"La 5d": 35, "Sr 4d": 25, "Si 3p": 22, "La 4f": 3, "Ag 4d": 2, "the rest": 13}, "states_at_the_fermi_level_per_eV_per_atom_of_its_element": {"Sr 4d": 0.7, "La 5d": 0.97, "La 4f": 0.089, "Ag 4d": 0.049, "Si 3p": 0.2}}, "structure": {"cell": {"a": 8.408, "b": 9.014, "c": 14.655}, "sites": [["Sr", "8f", 0.25, 0.25, 0.25], ["La", "8h", 0, 0.2425, 0], ["Ag", "8i", 0, 0, 0.3319], ["Si", "8i", 0, 0, 0.1602], ["Si", "16n", 0.2459, 0, 0.0801]], "relaxed_in": "r²SCAN", "starting_structure": "a calculated one from the Open Quantum Materials Database"}, "ground_state": {"method": "r²SCAN", "program": "our DFT code", "energy_above_hull_meV_per_atom": 1, "magnetic_order": "none"}, "notes_on_the_results": {"notes": ["Within 1.5 eV of the Fermi level the density of states, per eV and atom and averaged over about 0.1 eV, is highest (0.86) at the upper end of that range. Within 1.5 eV of the Fermi level it is lowest (0.13) at −0.65 eV."]}, "run_times": {"this_property": ["Our DFT code, r²SCAN single point with density of states, 2 runs (12 atoms, 6×6×6 k-mesh, 12×12×12 k-mesh for the density of states): 41 to 46 s each on 16 vCPUs (AMD EPYC).", "Of these, the runs added for the analysis of the shells (methods run: r²SCAN) used 12 vCPU-minutes.", "Of these, the runs added for the analysis of the Fermi level (methods run: r²SCAN) used 11 vCPU-minutes.", "A calculation may also rest on runs that weren't added for it."]}}